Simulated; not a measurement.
{"formula": "Sb2S3", "space_group": "C2/m", "property": "vacancy", "of": {"defect": "Sb vacancy", "site": ["Sb", "4i", 0.0068, 0, 0.2928], "ends_as": "S on Sb's site beside a vacancy of S", "charge": 0}, "method": {"name": "r²SCAN+rVV10 supercell, relaxed in a fixed cell", "program": "dft", "known_error": "In 25 pure metals the vacancy's energy was 0.3 eV from the measured one on average and up to 1.1 eV off, and five vacancies other than O's in compounds with a gap were 0.2 to 1.1 eV too low; no alloy or metallic compound was checked, and of magnetic compounds only two oxides, whose O vacancies were 0.3 and 0.9 eV too high."}, "notes": ["It is in a supercell of 60 atoms that repeats every 11.4 Å.", "In the compound the chemical potential of Sb is at most its element's, and wherever it is lower, the vacancy costs less by as much.", "Only the neutral defect was calculated, though in a crystal with a gap a charged one may cost less.", "An element's sites are numbered in the order in which the structure lists them.", "The values leave out spin–orbit coupling.", "The remaining notes are on the crystal's structure and ground state.", "The gap in r²SCAN+rVV10 is typically 20 to 30% too narrow, by our tests."], "caution": "The crystal's structure or ground state is in some doubt; see the notes after the results.", "values": {"formation_energy_with_its_atom_put_in_its_element_eV": 2.03, "the_same_with_no_atom_moved_eV": 3.99, "element_as": "rhombohedral Sb (space group R-3m)", "change_of_net_moment_muB": 1.0}, "structure": {"cell": {"a": 14.374, "b": 3.793, "c": 9.482, "beta": 97.82}, "sites": [["Sb", "4i", 0.0068, 0, 0.2928], ["Sb", "4i", 0.2461, 0, 0.6832], ["S", "4i", 0.1509, 0, 0.1715], ["S", "4i", 0.3533, 0, 0.5034], ["S", "4i", 0.4301, 0, 0.1468]], "relaxed_in": "r²SCAN+rVV10", "starting_structure": "a guess, made by putting other elements into another crystal's structure, and relaxing or resizing it with learned potentials"}, "ground_state": {"method": "r²SCAN+rVV10", "program": "dft", "energy_above_hull_meV_per_atom": 41, "magnetic_order": "none"}, "notes_on_the_results": {"notes": ["Of the sites that DFT relaxed, the cheapest is Sb1.", "Relaxing moves the nearest atoms: 3 S by 0.08 to 2.03 Å inwards. That counts only the distance from the site, and the whole move is up to 2.53 Å. One S atom moves into the empty site and leaves its own, so the defect is an antisite beside a vacancy of S. The distances that shorten by 0.4 Å or more, to under 3.6 Å, are 1 S–S from 3.79 to 2.06 Å, 1 S–S from 3.68 to 2.08 Å, 1 S–Sb from 5.92 to 3.56 Å and 1 S–S from 5.68 to 3.44 Å.", "The crystal's gap in r²SCAN+rVV10 is 1.35 eV, and the vacancy leaves 1.0 electrons in it, about 0.4 eV above the valence band.", "A learned potential (PET-OMat) gave DFT its first guesses. It also pushed the atoms around this vacancy to look for other minima, and the lowest that it reached in that way led DFT to a higher form. 14 further starting structures for DFT had a new bond between two of the vacancy's anions, or one anion moved into the empty site. One of the second kind gave the lowest form. Also relaxed: Sb2 from a pushed guess, 0.36 eV higher (its largest move is S's 1.14 Å and its shortest new contact is S–S at 2.07 Å); Sb1 from a starting structure with bonded anions, 0.57 eV higher (its largest move is S's 1.58 Å and its shortest new contact is S–S at 2.06 Å); Sb2 from a starting structure with an anion in the empty site, 0.71 eV higher (its largest move is S's 2.35 Å, its shortest new contact is S–S at 2.06 Å and its highest filled level lies about 0.5 eV above the valence band); Sb1 from a starting structure with bonded anions, 0.75 eV higher; Sb1 from a starting structure with an anion in the empty site, 0.76 eV higher; Sb2 from its first guess, 0.77 eV higher; Sb2 from a starting structure with an anion in the empty site, 0.86 eV higher; Sb1 from a starting structure with bonded anions, 0.99 eV higher; Sb1 from a starting structure with an anion in the empty site, 1.06 eV higher; Sb1 from a pushed guess, 1.06 eV higher; Sb2 from a starting structure with bonded anions, 1.11 eV higher; Sb2 from a starting structure with bonded anions, 1.16 eV higher; and 2 more.", "The remaining notes are on the crystal's structure and ground state.", "Started from a learned potential's guess instead, DFT relaxes the crystal into another form, with space group C2/m and 24.91 Å³ per atom, which is 13 meV per atom lower.", "The crystal lies 41 meV per atom above another structure of this formula, one from the Materials Project in space group Pnma."]}, "run_times": {"this_property": ["The learned potential PET-OMat, relaxations of a supercell with a vacancy (59 atoms, 2 defect positions): 1.9 min on 16 vCPUs (AMD EPYC).", "r²SCAN+rVV10 relaxation in a fixed cell, 28 runs (4 k-points): from 28 s (59 atoms, 8 steps) to 2.6 min (59 atoms, spin-polarised, 13 steps) on 16 vCPUs, summing to 31 min.", "r²SCAN+rVV10 single point, 42 runs (59 atoms): from 14 s (4 k-points) to 1.9 min (16 k-points, spin-polarised) on 16 vCPUs (Intel Xeon), summing to 27 min.", "r²SCAN+rVV10 single point, 2 runs (10 atoms): 9 s (24 k-points) and 16 s (96 k-points) on 4 vCPUs (Intel Xeon).", "Together these used 16 vCPU-hours.", "Its runs, timed or not, include those on the perfect crystal, but not any shared ones behind its element's energy."]}}